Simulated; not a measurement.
{"formula": "Cu10Hg3Zn2Sn5S20", "space_group": "C2", "property": "refractive index and optical absorption", "method": {"name": "r²SCAN by independent particles, moved to HSE06's gap, without excitons, local fields, phonons or spin–orbit coupling", "program": "dft"}, "notes": ["Optical spectrum by independent particles, in the DFT code with r²SCAN, without excitons, local fields, phonons or spin–orbit coupling. Every transition is moved up by 0.74 eV, which makes the least direct gap 0.86 eV, as in HSE06. That is also its band gap.", "The remaining notes are on the crystal's structure and ground state.", "r²SCAN puts Cu's and Ag's filled d levels too high, so such a compound's gap is typically 0.6 to 1.1 eV too narrow, and can close."], "caution": "Some of these results are doubtful; see the notes after them.", "structure": {"cell": {"a": 12.218, "b": 5.508, "c": 24.617, "beta": 90.49}, "sites": [["Cu", "4c", -0.0058, 0, 0.2557], ["Cu", "4c", 0.105, 0.5008, 0.6449], ["Cu", "4c", 0.0957, 0.5053, 0.1529], ["Cu", "4c", 0.1979, 0.0042, 0.0504], ["Cu", "4c", 0.202, -0.0039, 0.5485], ["Hg", "2a", 0, 0.5002, 0], ["Hg", "4c", 0.2081, 0.5016, 0.7958], ["Zn", "4c", 0.0949, -0.0017, 0.4031], ["Sn", "2b", 0, 0.4981, 0.5], ["Sn", "4c", 0.1031, 0.0024, 0.8974], ["Sn", "4c", 0.1915, 0.5002, 0.3067], ["S", "4c", 0.0408, 0.7631, 0.8196], ["S", "4c", 0.0352, 0.7576, 0.3295], ["S", "4c", 0.0581, 0.2393, 0.5754], ["S", "4c", 0.0584, 0.2447, 0.0822], ["S", "4c", 0.1274, 0.2681, 0.2284], ["S", "4c", 0.1469, 0.2398, 0.7151], ["S", "4c", 0.1564, 0.7521, 0.4755], ["S", "4c", 0.1652, 0.7648, 0.9755], ["S", "4c", 0.2351, 0.7461, 0.1217], ["S", "4c", 0.2512, 0.7362, 0.6183]], "relaxed_in": "r²SCAN", "starting_structure": "a calculated one from the Materials Project"}, "values": {"refractive_index_at_589_nm": null, "onset_of_direct_absorption_at_1_per_μm_eV": null}, "ground_state": {"method": "r²SCAN", "program": "dft", "energy_above_hull_meV_per_atom": 8, "magnetic_order": "none"}, "notes_on_the_results": {"notes": ["The unshifted direct gap is under 0.15 eV. The dipoles grow as one over that gap, and a shift doesn't shrink them, so the absorption near the edge can be far too high. So none of the figures in these notes is given as a value.", "The transition across r²SCAN's least direct gap, at Γ, is allowed: its Kane energy 2|p|²/m is 3.23 eV, as a mean over polarisations. That is summed over the 3 transitions within about 0.03 eV of the lowest.", "Averaged over polarisations, absorption reaches 1 per μm (10⁴ cm⁻¹) at 0.87 eV, which is at the band gap of 0.86 eV, and 10 per μm at 1.88 eV. At 589 nm (2.10 eV) it is 13 per μm.", "The polarisations' onsets lie close together: their spread, from where one reaches 1 per μm to where all do, is 0.01 eV.", "Up to 8 eV, the mean ε₂ has peaks of 5.9 at 2.4 eV, 4.6 at 3.4 eV and 8.8 at 5.0 eV.", "With the ions held, the mean permittivity is 9.14 in the static limit, for a long-wave index of 3.02 and a birefringence of 0.189. At 589 nm the mean refractive index is 3.16 (3.08 along b, 3.09 at 27° from c and 3.30 at 27° from a), with a birefringence of 0.221. That photon's energy lies above the direct gap, so the index there is the real part of a complex one, and can change fast with the wavelength. The mean index doesn't rise from 656 nm to 486, where it is 3.11 and 2.77, so it has no Abbe number.", "Sunlight (AM1.5G) offers 52.1 mA/cm² above the band gap of 0.86 eV, of which a film 500 nm thick on a mirror, with no reflection at its front, absorbs 52.0. With only the radiative loss of a perfect absorber with that gap, the film's efficiency would be 27.6%.", "The shift exceeds the gap that it corrects, so the strength of the absorption near the edge is uncertain.", "The remaining notes are on the crystal's structure and ground state.", "The ground state's band edges weren't searched for again with spin–orbit coupling, so its gap with that may be too wide."], "on_the_method": {"known_error": "Our tests don't cover a spectrum that fails its checks."}}, "run_times": {"this_property": ["HSE06 single point with band energies, 2 runs (40 atoms, 15 k-points): 1.8 min (bands at 5 k-points) and 2.9 min (bands at 6 k-points) on 32 vCPUs (AMD EPYC).", "HSE06 single point (40 atoms, 15 k-points): 3.8 min on 32 vCPUs (AMD EPYC).", "r²SCAN single point with independent-particle optics, 2 runs (40 atoms, 40 k-points): 88 s (1 k-point for the optics, 48 empty bands) and 2.3 h (157 empty bands) on 16 vCPUs (AMD EPYC).", "Together these used 42 vCPU-hours."]}}